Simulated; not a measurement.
{"series": "Ions by the loss of X from CF3X, in the gas", "what_changes": "the ligand X", "about": "These values are gathered from the members' own records, and the series may have further members that aren't given here. A pair of members is compared in the methods that have both. The methods disagree on it if two put it in opposite orders, each by more than any stated margin, and it's otherwise too close to tell if one is within that margin. Signs are counted likewise. A percentage is null where the mean size is within the margin. Agreement between methods doesn't show that they're right.", "quantities": [{"quantity": "the threshold at 0 K of dissociative attachment, with the electron on what is lost, in eV", "methods_and_checks": ["A threshold is the least energy that an electron has to bring for the parts at rest, with no barrier or resonance calculated, and a negative one means that the step gives out energy. Single points in PySCF, in a triple-zeta basis with diffuse functions (quadruple zeta for CCSD(T)), on ωB97X-D3(BJ) structures, with a shared spin–orbit shift and, unless the value is vertical, zero-point energy. A member may never have been made. Each ion has the lowest form that any start reached. Other isomers weren't searched for, and may lie lower. Thresholds of attachment aren't checked against measurements."], "members": [{"member": "e⁻ + CHF3 → CF3 + H⁻ (X = H)", "ωB97M-V": 3.77, "PBE0-D3(BJ)": 3.74, "r²SCAN-D4": 3.58, "B2GP-PLYP-D3(BJ)": 3.91, "CCSD(T)": 3.82}, {"member": "e⁻ + CF4 → CF3 + F⁻ (X = F)", "ωB97M-V": 2.26, "PBE0-D3(BJ)": 2.18, "r²SCAN-D4": 2.11, "B2GP-PLYP-D3(BJ)": 2.07, "CCSD(T)": 2.22}, {"member": "e⁻ + CF3Cl → CF3 + Cl⁻ (X = Cl)", "ωB97M-V": 0.19, "PBE0-D3(BJ)": 0.1, "r²SCAN-D4": 0.01, "B2GP-PLYP-D3(BJ)": 0.04, "CCSD(T)": 0.16}, {"member": "e⁻ + CF3Br → CF3 + Br⁻ (X = Br)", "ωB97M-V": -0.25, "PBE0-D3(BJ)": -0.35, "r²SCAN-D4": -0.42, "B2GP-PLYP-D3(BJ)": -0.38, "CCSD(T)": -0.3}, {"member": "e⁻ + CF3I → CF3 + I⁻ (X = I)", "ωB97M-V": -0.66, "PBE0-D3(BJ)": -0.75, "r²SCAN-D4": -0.82, "B2GP-PLYP-D3(BJ)": -0.75, "CCSD(T)": -0.7}], "agreement": {"margin": 0.05, "all methods": {"on_each_member's_sign": {"agree": 4, "disagree": 0, "too_close_to_tell": 1}, "on_each_pair's_order": {"agree": 10, "disagree": 0}}, "PBE0-D3(BJ) against ωB97M-V": {"on_each_member's_sign": {"agree": 5, "disagree": 0}, "on_each_pair's_order": {"agree": 10, "disagree": 0}, "mean_difference": -0.078, "mean_absolute_difference_as_percent_of_the_mean_size": 5.5, "mean_absolute_difference_in_changes_between_members_as_percent_of_their_mean_size": 1.3}, "r²SCAN-D4 against ωB97M-V": {"on_each_member's_sign": {"agree": 4, "disagree": 0, "too_close_to_tell": 1}, "on_each_pair's_order": {"agree": 10, "disagree": 0}, "mean_difference": -0.17, "mean_absolute_difference_as_percent_of_the_mean_size": 11.9, "mean_absolute_difference_in_changes_between_members_as_percent_of_their_mean_size": 0.9}, "B2GP-PLYP-D3(BJ) against ωB97M-V": {"on_each_member's_sign": {"agree": 4, "disagree": 0, "too_close_to_tell": 1}, "on_each_pair's_order": {"agree": 10, "disagree": 0}, "mean_difference": -0.084, "mean_absolute_difference_as_percent_of_the_mean_size": 9.8, "mean_absolute_difference_in_changes_between_members_as_percent_of_their_mean_size": 6.3}, "CCSD(T) against ωB97M-V": {"on_each_member's_sign": {"agree": 5, "disagree": 0}, "on_each_pair's_order": {"agree": 10, "disagree": 0}, "mean_difference": -0.022, "mean_absolute_difference_as_percent_of_the_mean_size": 2.9, "mean_absolute_difference_in_changes_between_members_as_percent_of_their_mean_size": 1.8}}}, {"quantity": "the threshold at 0 K of dissociative ionisation, in eV", "methods_and_checks": ["A threshold is the least energy that an electron has to bring for the parts at rest, with no barrier or resonance calculated, and a negative one means that the step gives out energy. Single points in PySCF, in a triple-zeta basis with diffuse functions (quadruple zeta for CCSD(T)), on ωB97X-D3(BJ) structures, with a shared spin–orbit shift and, unless the value is vertical, zero-point energy. A member may never have been made. Each ion has the lowest form that any start reached. Other isomers weren't searched for, and may lie lower. The check that follows covers only the members that are marked as within it. On 16 measured thresholds of dissociative ionisation (of halomethanes, three hydrides and three carbonyls), ωB97M-V is off by a mean of 0.25 eV (2.1%), which passes the limit of 3% that was set beforehand, as do its trends."], "members": [{"member": "e⁻ + CHF3 → CF3⁺ + H + 2 e⁻ (X = H)", "note": "It's within the check.", "ωB97M-V": 13.44, "PBE0-D3(BJ)": 13.4, "r²SCAN-D4": 13.38, "B2GP-PLYP-D3(BJ)": 13.49, "CCSD(T)": 13.58}, {"member": "e⁻ + CF4 → CF3⁺ + F + 2 e⁻ (X = F)", "note": "It's within the check.", "ωB97M-V": 14.51, "PBE0-D3(BJ)": 14.48, "r²SCAN-D4": 14.51, "B2GP-PLYP-D3(BJ)": 14.5, "CCSD(T)": 14.6}, {"member": "e⁻ + CF3Cl → CF3⁺ + Cl + 2 e⁻ (X = Cl)", "note": "It's within the check.", "ωB97M-V": 12.68, "PBE0-D3(BJ)": 12.7, "r²SCAN-D4": 12.7, "B2GP-PLYP-D3(BJ)": 12.62, "CCSD(T)": 12.71}, {"member": "e⁻ + CF3Br → CF3⁺ + Br + 2 e⁻ (X = Br)", "note": "It's within the check.", "ωB97M-V": 11.89, "PBE0-D3(BJ)": 12.0, "r²SCAN-D4": 12.03, "B2GP-PLYP-D3(BJ)": 11.92, "CCSD(T)": 11.99}, {"member": "e⁻ + CF3I → CF3⁺ + I + 2 e⁻ (X = I)", "note": "It's within the check.", "ωB97M-V": 11.18, "PBE0-D3(BJ)": 11.3, "r²SCAN-D4": 11.3, "B2GP-PLYP-D3(BJ)": 11.24, "CCSD(T)": 11.28}], "agreement": {"margin": 0.05, "all methods": {"on_each_member's_sign": {"agree": 5, "disagree": 0}, "on_each_pair's_order": {"agree": 10, "disagree": 0}}, "PBE0-D3(BJ) against ωB97M-V": {"on_each_member's_sign": {"agree": 5, "disagree": 0}, "on_each_pair's_order": {"agree": 10, "disagree": 0}, "mean_difference": 0.036, "mean_absolute_difference_as_percent_of_the_mean_size": 0.5, "mean_absolute_difference_in_changes_between_members_as_percent_of_their_mean_size": 5.6}, "r²SCAN-D4 against ωB97M-V": {"on_each_member's_sign": {"agree": 5, "disagree": 0}, "on_each_pair's_order": {"agree": 10, "disagree": 0}, "mean_difference": 0.044, "mean_absolute_difference_as_percent_of_the_mean_size": 0.5, "mean_absolute_difference_in_changes_between_members_as_percent_of_their_mean_size": 6.3}, "B2GP-PLYP-D3(BJ) against ωB97M-V": {"on_each_member's_sign": {"agree": 5, "disagree": 0}, "on_each_pair's_order": {"agree": 10, "disagree": 0}, "mean_difference": 0.014, "mean_absolute_difference_as_percent_of_the_mean_size": 0.3, "mean_absolute_difference_in_changes_between_members_as_percent_of_their_mean_size": 3.7}, "CCSD(T) against ωB97M-V": {"on_each_member's_sign": {"agree": 5, "disagree": 0}, "on_each_pair's_order": {"agree": 10, "disagree": 0}, "mean_difference": 0.092, "mean_absolute_difference_as_percent_of_the_mean_size": 0.7, "mean_absolute_difference_in_changes_between_members_as_percent_of_their_mean_size": 2.8}}}, {"quantity": "the threshold at 0 K of dissociative attachment, with the electron on what remains, in eV", "methods_and_checks": ["A threshold is the least energy that an electron has to bring for the parts at rest, with no barrier or resonance calculated, and a negative one means that the step gives out energy. Single points in PySCF, in a triple-zeta basis with diffuse functions (quadruple zeta for CCSD(T)), on ωB97X-D3(BJ) structures, with a shared spin–orbit shift and, unless the value is vertical, zero-point energy. A member may never have been made. Each ion has the lowest form that any start reached. Other isomers weren't searched for, and may lie lower. Thresholds of attachment aren't checked against measurements."], "members": [{"member": "e⁻ + CHF3 → CF3⁻ + H (X = H)", "ωB97M-V": 2.69, "PBE0-D3(BJ)": 2.82, "r²SCAN-D4": 2.76, "B2GP-PLYP-D3(BJ)": 2.77, "CCSD(T)": 2.77}, {"member": "e⁻ + CF4 → CF3⁻ + F (X = F)", "ωB97M-V": 3.76, "PBE0-D3(BJ)": 3.9, "r²SCAN-D4": 3.89, "B2GP-PLYP-D3(BJ)": 3.77, "CCSD(T)": 3.8}, {"member": "e⁻ + CF3Cl → CF3⁻ + Cl (X = Cl)", "ωB97M-V": 1.94, "PBE0-D3(BJ)": 2.12, "r²SCAN-D4": 2.07, "B2GP-PLYP-D3(BJ)": 1.89, "CCSD(T)": 1.91}, {"member": "e⁻ + CF3Br → CF3⁻ + Br (X = Br)", "ωB97M-V": 1.15, "PBE0-D3(BJ)": 1.42, "r²SCAN-D4": 1.4, "B2GP-PLYP-D3(BJ)": 1.19, "CCSD(T)": 1.19}, {"member": "e⁻ + CF3I → CF3⁻ + I (X = I)", "ωB97M-V": 0.43, "PBE0-D3(BJ)": 0.72, "r²SCAN-D4": 0.68, "B2GP-PLYP-D3(BJ)": 0.51, "CCSD(T)": 0.48}], "agreement": {"margin": 0.05, "all methods": {"on_each_member's_sign": {"agree": 5, "disagree": 0}, "on_each_pair's_order": {"agree": 10, "disagree": 0}}, "PBE0-D3(BJ) against ωB97M-V": {"on_each_member's_sign": {"agree": 5, "disagree": 0}, "on_each_pair's_order": {"agree": 10, "disagree": 0}, "mean_difference": 0.202, "mean_absolute_difference_as_percent_of_the_mean_size": 10.1, "mean_absolute_difference_in_changes_between_members_as_percent_of_their_mean_size": 5.5}, "r²SCAN-D4 against ωB97M-V": {"on_each_member's_sign": {"agree": 5, "disagree": 0}, "on_each_pair's_order": {"agree": 10, "disagree": 0}, "mean_difference": 0.166, "mean_absolute_difference_as_percent_of_the_mean_size": 8.3, "mean_absolute_difference_in_changes_between_members_as_percent_of_their_mean_size": 5.9}, "B2GP-PLYP-D3(BJ) against ωB97M-V": {"on_each_member's_sign": {"agree": 5, "disagree": 0}, "on_each_pair's_order": {"agree": 10, "disagree": 0}, "mean_difference": 0.032, "mean_absolute_difference_as_percent_of_the_mean_size": 2.6, "mean_absolute_difference_in_changes_between_members_as_percent_of_their_mean_size": 4.0}, "CCSD(T) against ωB97M-V": {"on_each_member's_sign": {"agree": 5, "disagree": 0}, "on_each_pair's_order": {"agree": 10, "disagree": 0}, "mean_difference": 0.036, "mean_absolute_difference_as_percent_of_the_mean_size": 2.4, "mean_absolute_difference_in_changes_between_members_as_percent_of_their_mean_size": 2.8}}}]}